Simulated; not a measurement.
{"property": "hyperfine couplings of a paramagnetic defect, as ESR and ENDOR would see them", "host": "α-quartz SiO₂", "formula": "SiO2", "defect": "B on a site of Si next to a vacancy of O", "symbol": "B_Si–v_O", "charge": 0, "spin_S": "1/2", "method": "Every coupling is calculated by DFT, and not measured, in the plane-wave PAW program VASP 6.6.1 (a patched build), with the tensors as in Szász, Hornos, Marsman and Gali (Phys. Rev. B 88, 075202). Each is under its method's name: the screened hybrid HSE06; DD-PBE0, an unscreened hybrid with a share of 1/ε∞ = 0.417 of exact exchange (with ε∞ from r²SCAN in our DFT code); the meta-GGA r²SCAN; or the GGA PBEsol. With less exact exchange a trapped carrier tends to spread further. The cell has 144 sites, on r²SCAN's lattice from our DFT code, with the Γ point alone, a cutoff of 400 eV and the PAW files B, O and Si_GW. The starting structure and the spin came from an earlier search over sites, shapes and spins, in r²SCAN and HSE06 in our DFT code. HSE06 relaxed it at that spin, aiming at forces under 0.05 eV/Å. Each method was then made self-consistent at that one structure and spin, from HSE06's orbitals. The contact term includes VASP's perturbative term for the core's polarisation at B and O, which VASP finds with a GGA's potential in every method. It leaves out the frozen core's polarisation at Si. The calculation is scalar-relativistic, with no spin–orbit coupling, and so has no g shift and no orbital term. It has no vibrations either. Nuclear spins, moments and abundances are from EasySpin's table, after Stone (IAEA INDC(NDS)-0658 and 0650).", "lab_check": "For nuclei other than transition-metal guests' own, the method passed its check against 73 measured couplings of 45 centres: HSE06's median error in a coupling's size was 7%, with 65 within 30%. DD-PBE0's was 7%, r²SCAN's 10% and PBEsol's 19%. HSE06's median error in 16 measured quadrupole couplings' sizes was 8%, and 58 of 71 centres had the point group of their source's model. Signs weren't checked, and many of the measured values were read from abstracts or from others' tables. Another 8 measured centres have no finished calculation.", "known_error": "In tests in HSE06 on a few centres, the largest coupling of the atom with the most spin changed by up to 7% in a cell twice as large (5 centres, in SiC, AlN, Si₃N₄ and HfO₂), by up to 3% with a higher cutoff and finer grids (9 centres), and by under 1% when relaxed further (10). In the first two of those tests, weaker couplings changed by up to 11% and 6%. All of those were at the Γ point. For five more centres in smaller cells of InGaZnO₄, In₂O₃ and ZnO, three of them at a mean-value point, the higher cutoff and finer grids changed none by over 4%. In narrower gaps the spin reaches further, and the errors are larger: for Se⁺ in Si, in PBEsol, 512 sites on a mesh changed the nearest Si's coupling by about 20%, and a weaker one by over a factor of two. Each PAW file was tested on a few small radicals or free ions, against all-electron X2C in PySCF in the same functional, with the coupling's operator by our own code. Each isotope below has VASP's error in a for the worst test with s-like spin, and for the worst with pure p or d spin, whose a comes from polarisation alone, where there was such a test. Those errors are percentages of the all-electron HSE06 value, and a positive one lies on the side away from zero. With p or d spin, much of r²SCAN's and PBEsol's difference from HSE06 in a is this error in the core's treatment, so b and the atoms' spins compare the functionals more fairly. The field gradients weren't tested in that way. Quadrupole couplings of B, Zn, Ga, Ge and In may be somewhat off. Searching 61 defects again, with three times the random moves, found a lower state at 7 of their 183 stable charges (4%).", "definitions": "Couplings are for H = S·A·I, with the state's whole spin S, and include the sign of the isotope's magnetic moment. The isotropic part a is the contact term. The axial part b is half of the dipolar principal value of largest size, so an axial tensor has a + 2b along its axis and a − b across it. At g = 2, 28.0 MHz splits a line by 1 mT. Vzz is the electric field gradient's principal value of largest size, and η is |Vxx − Vyy|/|Vzz|. In the methods other than HSE06, b and Vzz are from the principal values whose axes lie nearest to HSE06's. An atom's spin is the net spin, in electrons, of all the space that is nearer to it than to any other atom, so a vacancy's is shared among its neighbours. The parts by angular momentum are those within its PAW sphere, which misses much of a diffuse orbital and can take in some of a neighbour's. Places are in Å from the defect's middle. They and the axes are in the Cartesian frame of the primitive cell below. A small v is a vacancy.", "structure_in_HSE06": {"in_words": "One B lies 0.57 Å from a 4-fold site of Si, with 3 O at 1.36 to 1.37 Å. A 2-fold site of O is empty, 2.18 Å from the B.", "atoms_as_element_x_y_z_spin": ["B 0.68 0.33 -0.79 0.02", "O 1.60 0.40 0.22 0.01", "O -0.08 1.43 -1.04 0.02", "O 0.50 -0.80 -1.54 0.01", "Si -2.14 -0.09 1.41 0.70"]}, "spin_on_all_atoms_by_element": {"HSE06": {"B": 0.02, "O": 0.26, "Si": 0.72}, "DD-PBE0": {"B": 0.02, "O": 0.25, "Si": 0.73}, "r²SCAN": {"B": 0.02, "O": 0.26, "Si": 0.72}, "PBEsol": {"B": 0.02, "O": 0.28, "Si": 0.7}}, "isotopes": {"¹¹B": {"I": "3/2", "γ/2π_MHz/T": 13.663, "Q_barn": 0.04059, "natural_abundance_percent": 80.1, "tests_on_radicals": {"with s-like spin": {"all_electron_a_in_HSE06_MHz": 375, "VASP's_error_percent": {"HSE06": 1, "r²SCAN": 2, "PBEsol": 4}}, "with pure p spin": {"all_electron_a_in_HSE06_MHz": -22.0, "VASP's_error_percent": {"HSE06": 99, "r²SCAN": -81, "PBEsol": 5}}, "VASP's_error_in_b_in_HSE06_percent": 2}}, "²⁹Si": {"I": "1/2", "γ/2π_MHz/T": -8.465, "natural_abundance_percent": 4.6832, "tests_on_radicals": {"with s-like spin": {"all_electron_a_in_HSE06_MHz": -416, "VASP's_error_percent": {"HSE06": 1, "r²SCAN": -5, "PBEsol": 2}}, "with pure p spin": {"all_electron_a_in_HSE06_MHz": -145, "VASP's_error_percent": {"HSE06": 3, "r²SCAN": -15, "PBEsol": 8}}, "VASP's_error_in_b_in_HSE06_percent": -1}}, "¹⁷O": {"I": "5/2", "γ/2π_MHz/T": -5.774, "Q_barn": -0.0256, "natural_abundance_percent": 0.038, "tests_on_radicals": {"with s-like spin": {"all_electron_a_in_HSE06_MHz": -275, "VASP's_error_percent": {"HSE06": 3, "r²SCAN": 15, "PBEsol": 6}}, "with pure p spin": {"all_electron_a_in_HSE06_MHz": -58.8, "VASP's_error_percent": {"HSE06": 5, "r²SCAN": 69, "PBEsol": 19}}, "VASP's_error_in_b_in_HSE06_percent": 2}}}, "about_the_shells": "No symmetry was imposed on the runs. The approximate point group has those of the crystal's operations that keep the nearby atoms within 0.07 Å (0.2 Å in a flexible network, if its bonds match), and the main spins and their couplings within 15%, in HSE06 or on a mesh if one was run. Spins and tensors are averaged over it, since the supercell and its k-point often have less symmetry than the defect. Where they split like nuclei by more than that, the group found is too low. A shell is the nuclei of one element that lie about as far from the defect's middle and whose principal values match within about 5% of the largest, by symmetry or by chance. Its values are their mean, and its place, neighbours and axis are those of one of them. Only the defect's own atoms, those with the most spin and the most strongly coupled are given, and none that lies nearly as close to the defect's image in the next cell. The values are for one frozen structure, whose spin can be gathered on fewer atoms than ESR finds. A real centre that hops or tunnels between like distortions shows their average, and one on another of the host's sites may differ.", "approximate_point_group": "C1", "shells": [{"nucleus": "¹¹B", "count": 1, "role": "the defect's own", "place_Å": "0.68 0.33 -0.79", "from_the_nearest_atom_with_the_most_spin_Å": 3.6, "neighbours": "3 O at 1.36 to 1.37 Å", "spin_on_each_atom": {"HSE06": 0.022, "DD-PBE0": 0.022, "r²SCAN": 0.022, "PBEsol": 0.024}, "spin_in_its_sphere_in_HSE06": {"p": -0.001}, "isotropic_a_MHz": {"HSE06": -0.7, "DD-PBE0": -0.82, "r²SCAN": -0.53, "PBEsol": -0.61}, "core's_part_of_a_in_HSE06_MHz": 0.16, "axial_b_MHz": {"HSE06": 0.86, "DD-PBE0": 0.86, "r²SCAN": 0.84, "PBEsol": 0.89}, "principal_values_in_HSE06_MHz": [-1.6, -1.53, 1.02], "axis_of_b_in_HSE06": "0.73 0.18 -0.65", "quadrupole_coupling_eQVzz/h_MHz": {"HSE06": 3.31, "DD-PBE0": 3.47, "r²SCAN": 3.31, "PBEsol": 2.99}, "η_in_HSE06": 0.08}, {"nucleus": "²⁹Si", "count": 1, "role": "the one with the most spin in HSE06", "place_Å": "-2.14 -0.09 1.41", "neighbours": "3 O at 1.62 to 1.63 Å", "spin_on_each_atom": {"HSE06": 0.702, "DD-PBE0": 0.713, "r²SCAN": 0.698, "PBEsol": 0.677}, "spin_in_its_sphere_in_HSE06": {"s": 0.127, "p": 0.163, "d": 0.02}, "isotropic_a_MHz": {"HSE06": -1167, "DD-PBE0": -1182, "r²SCAN": -1169, "PBEsol": -1137}, "axial_b_MHz": {"HSE06": -57.9, "DD-PBE0": -59.5, "r²SCAN": -56.9, "PBEsol": -53.9}, "principal_values_in_HSE06_MHz": [-1283, -1109, -1109], "axis_of_b_in_HSE06": "0.90 -0.17 -0.41"}, {"nucleus": "¹⁷O", "count": 1, "place_Å": "-3.14 0.43 0.25", "from_the_nearest_atom_with_the_most_spin_Å": 1.62, "neighbours": "2 Si at 1.61 to 1.62 Å", "spin_on_each_atom": {"HSE06": 0.057, "DD-PBE0": 0.056, "r²SCAN": 0.057, "PBEsol": 0.06}, "spin_in_its_sphere_in_HSE06": {"s": 0.01, "p": 0.035}, "isotropic_a_MHz": {"HSE06": -91.6, "DD-PBE0": -90.9, "r²SCAN": -95.4, "PBEsol": -93.9}, "core's_part_of_a_in_HSE06_MHz": 4.57, "axial_b_MHz": {"HSE06": -8.05, "DD-PBE0": -7.95, "r²SCAN": -8.24, "PBEsol": -7.99}, "principal_values_in_HSE06_MHz": [-108, -84.0, -83.0], "axis_of_b_in_HSE06": "0.92 -0.38 0.08", "quadrupole_coupling_eQVzz/h_MHz": {"HSE06": -5.48, "DD-PBE0": -5.57, "r²SCAN": -5.25, "PBEsol": -5.22}, "η_in_HSE06": 0.13}, {"nucleus": "¹⁷O", "count": 1, "place_Å": "-2.72 -1.47 2.05", "from_the_nearest_atom_with_the_most_spin_Å": 1.62, "neighbours": "2 Si at 1.61 to 1.62 Å", "spin_on_each_atom": {"HSE06": 0.053, "DD-PBE0": 0.052, "r²SCAN": 0.053, "PBEsol": 0.055}, "spin_in_its_sphere_in_HSE06": {"s": 0.01, "p": 0.032}, "isotropic_a_MHz": {"HSE06": -91.5, "DD-PBE0": -90.8, "r²SCAN": -95.3, "PBEsol": -93.2}, "core's_part_of_a_in_HSE06_MHz": 3.84, "axial_b_MHz": {"HSE06": -7.24, "DD-PBE0": -7.13, "r²SCAN": -7.52, "PBEsol": -7.2}, "principal_values_in_HSE06_MHz": [-106, -84.7, -83.7], "axis_of_b_in_HSE06": "0.85 0.34 -0.39", "quadrupole_coupling_eQVzz/h_MHz": {"HSE06": -5.5, "DD-PBE0": -5.58, "r²SCAN": -5.28, "PBEsol": -5.24}, "η_in_HSE06": 0.19}, {"nucleus": "¹⁷O", "count": 1, "place_Å": "-2.07 1.02 2.59", "from_the_nearest_atom_with_the_most_spin_Å": 1.63, "neighbours": "2 Si at 1.61 to 1.63 Å", "spin_on_each_atom": {"HSE06": 0.075, "DD-PBE0": 0.073, "r²SCAN": 0.076, "PBEsol": 0.078}, "spin_in_its_sphere_in_HSE06": {"s": 0.006, "p": 0.056}, "isotropic_a_MHz": {"HSE06": -50.9, "DD-PBE0": -52.5, "r²SCAN": -54.2, "PBEsol": -50.0}, "core's_part_of_a_in_HSE06_MHz": 9.28, "axial_b_MHz": {"HSE06": -12.6, "DD-PBE0": -12.5, "r²SCAN": -13.0, "PBEsol": -12.5}, "principal_values_in_HSE06_MHz": [-76.2, -38.8, -37.7], "axis_of_b_in_HSE06": "-0.61 0.45 0.65", "quadrupole_coupling_eQVzz/h_MHz": {"HSE06": -5.2, "DD-PBE0": -5.31, "r²SCAN": -4.94, "PBEsol": -4.93}, "η_in_HSE06": 0.38}, {"nucleus": "¹⁷O", "count": 1, "place_Å": "-0.08 1.43 -1.04", "from_the_nearest_atom_with_the_most_spin_Å": 3.55, "neighbours": "1 B at 1.36 Å and 1 Si at 1.62 Å", "spin_on_each_atom": {"HSE06": 0.016, "DD-PBE0": 0.015, "r²SCAN": 0.016, "PBEsol": 0.017}, "spin_in_its_sphere_in_HSE06": {"s": 0.001, "p": 0.006}, "isotropic_a_MHz": {"HSE06": -6.7, "DD-PBE0": -6.58, "r²SCAN": -7.95, "PBEsol": -7.31}, "core's_part_of_a_in_HSE06_MHz": 0.94, "axial_b_MHz": {"HSE06": -1.52, "DD-PBE0": -1.48, "r²SCAN": -1.7, "PBEsol": -1.51}, "principal_values_in_HSE06_MHz": [-9.74, -5.18, -5.16], "axis_of_b_in_HSE06": "-0.55 -0.48 0.68", "quadrupole_coupling_eQVzz/h_MHz": {"HSE06": -5.85, "DD-PBE0": -5.97, "r²SCAN": -5.62, "PBEsol": -5.51}, "η_in_HSE06": 0.39}, {"nucleus": "¹⁷O", "count": 1, "place_Å": "1.60 0.40 0.22", "from_the_nearest_atom_with_the_most_spin_Å": 3.95, "neighbours": "1 B at 1.36 Å and 1 Si at 1.61 Å", "spin_on_each_atom": {"HSE06": 0.013, "DD-PBE0": 0.013, "r²SCAN": 0.014, "PBEsol": 0.015}, "spin_in_its_sphere_in_HSE06": {"p": 0.004}, "isotropic_a_MHz": {"HSE06": -3.63, "DD-PBE0": -3.57, "r²SCAN": -4.6, "PBEsol": -4.25}, "core's_part_of_a_in_HSE06_MHz": 0.63, "axial_b_MHz": {"HSE06": -1.06, "DD-PBE0": -1.04, "r²SCAN": -1.24, "PBEsol": -1.02}, "principal_values_in_HSE06_MHz": [-5.76, -2.58, -2.56], "axis_of_b_in_HSE06": "0.89 0.22 -0.40", "quadrupole_coupling_eQVzz/h_MHz": {"HSE06": -6.37, "DD-PBE0": -6.49, "r²SCAN": -6.14, "PBEsol": -6.03}, "η_in_HSE06": 0.53}, {"nucleus": "¹⁷O", "count": 1, "place_Å": "0.50 -0.80 -1.54", "from_the_nearest_atom_with_the_most_spin_Å": 4.02, "neighbours": "1 B at 1.37 Å and 1 Si at 1.62 Å", "spin_on_each_atom": {"HSE06": 0.009, "DD-PBE0": 0.008, "r²SCAN": 0.009, "PBEsol": 0.009}, "spin_in_its_sphere_in_HSE06": {"p": 0.002}, "isotropic_a_MHz": {"HSE06": -3.81, "DD-PBE0": -3.56, "r²SCAN": -4.55, "PBEsol": -4.57}, "core's_part_of_a_in_HSE06_MHz": 0.3, "axial_b_MHz": {"HSE06": -0.65, "DD-PBE0": -0.64, "r²SCAN": -0.77, "PBEsol": -0.63}, "principal_values_in_HSE06_MHz": [-5.12, -3.18, -3.15], "axis_of_b_in_HSE06": "-0.59 0.01 0.81", "quadrupole_coupling_eQVzz/h_MHz": {"HSE06": -5.88, "DD-PBE0": -6.0, "r²SCAN": -5.66, "PBEsol": -5.57}, "η_in_HSE06": 0.5}], "agreement_between_methods": {"about": "Each is against HSE06. The overlap is 1 − Σ|s − s′|/Σ(|s| + |s′|) over all atoms, and is 1 where their spins are the same. The counts and the mean are over the shells above that have a principal value of 5 MHz or more in HSE06, and the mean is of the changes' sizes, in the principal value whose axis lies nearest to that of HSE06's largest.", "DD-PBE0": {"overlap_of_the_atoms'_spins": 0.99, "shells_with_the_same_sign_of_a": "7 of 7", "same_strongest_shell": true, "mean_change_in_the_largest_principal_value_percent": 2}, "r²SCAN": {"overlap_of_the_atoms'_spins": 0.99, "shells_with_the_same_sign_of_a": "7 of 7", "same_strongest_shell": true, "mean_change_in_the_largest_principal_value_percent": 10}, "PBEsol": {"overlap_of_the_atoms'_spins": 0.98, "shells_with_the_same_sign_of_a": "7 of 7", "same_strongest_shell": true, "mean_change_in_the_largest_principal_value_percent": 5}}, "host_crystal": {"space_group": "P3_221", "primitive_cell_Å": ["4.9192 0.0000 0.0000", "-2.4596 4.2602 0.0000", "0.0000 0.0000 5.4160"], "supercell_matrix": [[-2, 1, 0], [-2, -3, 0], [2, 1, 2]], "nearest_image_Å": 13}, "run_times": ["a rough start in PBEsol or PBEsol+U, an HSE06 relaxation, and the couplings in HSE06 and then in the three other methods, in VASP (143 atoms): 3,640 s on 16 vCPUs (AMD EPYC)."]}